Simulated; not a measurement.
{"formula": "Sc5Si2S2", "space_group": "Cmce", "property": "relaxed structure and formation energy", "method": {"name": "r²SCAN", "program": "dft", "known_error": "On compounds other than oxides and halides in our tests, it missed measured formation enthalpies by 0.06 eV per atom and volumes by 1.6% on average. Its competing phases and elements may have used any of our builds. Put on one zero, their energies agreed within 0.13 meV per atom in nine of ten, but about one magnetic run in fifty ended in another state."}, "notes": ["A learned potential took the relaxation's first steps, and DFT finished it. No distortion of lower symmetry was looked for, except any that an order of spins or orbitals brings, so the crystal may be unstable against one.", "The hull is built from a list of measured and predicted phases of these elements, in the same method. Most of those were relaxed by a learned potential and then loosely by DFT, which in a few left the potential's cell as it was.", "In our tests the cohesive energies of 22 transition metals missed by 0.4 eV per atom on average, and a compound carries its elements' errors in proportion.", "The states at the Fermi level are averaged over about 0.1 eV.", "A label such as Sc1 counts that element's sites, in the structure's order.", "The formation energy is relative to hcp Sc (ferromagnetic in r²SCAN, unlike the real metal; the moments lower that metal by about 40 meV per Sc atom), diamond Si and orthorhombic S₈.", "Our list of phases has no other structure of this formula, so none was compared."], "caution": "Some of these results are doubtful; see the notes after them.", "structure": {"cell": {"a": 13.319, "b": 6.986, "c": 7.009}, "sites": [["Sc", "4a", 0, 0, 0], ["Sc", "16g", 0.1375, 0.1684, 0.335], ["Si", "8f", 0, 0.1263, 0.6255], ["S", "8d", 0.2009, 0, 0]], "relaxed_in": "r²SCAN", "before_relaxation": {"source": "a calculated one from the Alexandria database", "space_group": "Cmce", "cell": {"a": 13.37, "b": 6.95, "c": 7.01}, "sites": [["Sc", "4a", 0, 0, 0], ["Sc", "16g", 0.1387, 0.1691, 0.3362], ["Si", "8f", 0, 0.1262, 0.6258], ["S", "8d", 0.1995, 0, 0]]}}, "values": {"formation_energy_eV_per_atom": -1.326, "energy_above_hull_meV_per_atom": 78, "cohesive_energy_eV_per_atom": 5.26, "band_gap_eV": 0.0, "states_at_fermi_level_per_eV_per_atom": 0.66, "unenhanced_sommerfeld_coefficient_mJ_per_K2_per_mol_of_atoms": 1.54, "density_g_per_cm3": 3.51, "volume_Å3_per_atom": 18.12, "magnetic_order": "ferromagnetic", "kind_of_order_is_decided_in_this_method": true, "net_moment_μB_per_formula_unit": 1.87, "dimensions_of_bonding": 3, "is_polar": false, "nearest_neighbours_Å": {"Si–Si": 2.49, "Sc–S": 2.68}, "neighbours": {"Sc1": "2 S at 2.68 Å, 4 Si (2 at 2.75 and 2 at 2.77 Å) and 8 Sc (4 at 3.17 and 4 at 3.20 Å)", "Sc2": "3 S (1 at 2.71, 1 at 2.72 and 1 at 2.76 Å), 3 Si (2 at 2.75 and 1 at 2.77 Å) and 9 Sc at 3.17 to 3.69 Å", "Si": "1 Si at 2.49 Å and 8 Sc (5 at 2.75 and 3 at 2.77 Å)", "S": "7 Sc at 2.68 to 2.76 Å"}, "lowest_mixture_of_other_formulas": [{"formula": "Sc5Si3", "space_group": "P6_3/mcm", "share_of_atoms": 0.444, "formation_energy_eV_per_atom": -0.81, "structure_is_from": "the Materials Project"}, {"formula": "Sc4SiS3", "space_group": "I4/mmm", "share_of_atoms": 0.444, "formation_energy_eV_per_atom": -1.817, "structure_is_by_analogy": true}, {"formula": "ScS", "space_group": "P6_3/mmc", "share_of_atoms": 0.111, "formation_energy_eV_per_atom": -2.123, "structure_is_by_analogy": true}], "energy_above_that_mixture_meV_per_atom": 78}, "notes_on_the_results": {"notes": ["Through its 2 S, Sc1 shares corners with 12 Sc (Sc–S–Sc 72 to 143°). Through its 3 S, Sc2 shares edges with 2 Sc, and corners with 14 Sc (Sc–S–Sc 72 to 144°). That count leaves out Si.", "DFT often gives a metal weak moments that the real one lacks, so this one's may not be real."]}, "run_times": {"relaxation_and_ground_state": ["The learned potential PET-MAD, first guess at the structure, which DFT may not use (18 atoms): 19 s on 4 vCPUs (Intel Xeon).", "r²SCAN single point, 2 runs (18 atoms): 15 s (5×5×5 k-mesh, light settings) and 25 s (36 k-points, spin-polarised) on 4 vCPUs (AMD EPYC).", "r²SCAN single point, 13 runs (spin-polarised): from 12 s (18 atoms, 5×5×5 k-mesh, light settings) to 50 s (36 atoms, 150 k-points) on 16 vCPUs (AMD EPYC), summing to 5.7 min.", "r²SCAN relaxation, 2 runs (spin-polarised): 26 s (18 atoms, 128 k-points, 5 steps) and 50 s (36 atoms, 64 k-points, 4 steps) on 16 vCPUs (AMD EPYC).", "r²SCAN single point with band energies (18 atoms, 300 k-points, bands at 136 k-points, spin-polarised): 73 s on 16 vCPUs (AMD EPYC).", "Together these used 2.2 vCPU-hours."]}}